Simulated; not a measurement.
{"formula": "TiNbAuAl", "space_group": "Pmmm", "property": "magnetic moments under pressure", "method": {"name": "r²SCAN, from cells of slightly less and more volume with the shape and atoms relaxed, at 0 K", "program": "dft", "known_error": "In our tests of r²SCAN on three strongly magnetic metals, the net moment's fall with pressure was within 12% of the measured one in two of them, but three times too small in YFe₂, and in 29 crystals whose d ln m/d ln V was 1 or more, another meta-GGA found no magnetic order in half, and typically differed by a factor of two in the rest."}, "notes": ["The values leave out spin–orbit coupling."], "caution": "The crystal's structure or ground state is in some doubt; see the notes after the results.", "structure": {"cell": {"a": 3.796, "b": 4.113, "c": 4.24}, "sites": [["Ti", "1a", 0, 0, 0], ["Nb", "1f", 0.5, 0.5, 0], ["Au", "1d", 0.5, 0, 0.5], ["Al", "1g", 0, 0.5, 0.5]], "relaxed_in": "r²SCAN", "starting_structure": "a calculated one from the Alexandria database"}, "values": {"log_moment_slope_with_log_volume": 4.22, "hydrostatic_bulk_modulus_GPa": 151}, "ground_state": {"method": "r²SCAN", "program": "dft", "energy_above_hull_meV_per_atom": 48, "magnetic_order": "antiferromagnetic"}, "notes_on_the_results": {"notes": ["With 2% less and more volume (steps of 0.02 in ln V), and the shape and atoms relaxed, in the same magnetic order, the pressure changes by +3.10 and −2.96 GPa, which is a bulk modulus of 151 GPa. Each 1% of volume changes a by 0.52%, b by 0.46% and c by 0.02%.", "The integral of the spin density's size, which is 0.19 μB per atom, changes by −8.93% when squeezed and by +7.95% when stretched, so d ln m/d ln V is 4.22.", "The remaining notes are on the crystal's structure and ground state.", "DFT often gives a metal weak moments that the real one lacks, so this one's may not be real."]}, "run_times": {"this_property": ["r²SCAN relaxation in a fixed cell, 8 runs (8 atoms, 700 k-points, spin-polarised, 1 step): 13 to 20 s each on 16 vCPUs, summing to 2.1 min."]}}